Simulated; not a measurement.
{"formula": "Ni(OH)2", "space_group": "Cm", "property": "relaxed structure and formation energy", "method": {"name": "r²SCAN+U (U = 2.4 eV on Ni)", "program": "dft", "known_error": "On oxides and halides with a U in our tests, it missed measured formation enthalpies by 0.03 eV per atom and volumes by 1% on average. Its competing phases and elements may have used any of our builds. Put on one zero, their energies agreed within 0.13 meV per atom in nine of ten, but about one magnetic run in fifty ended in another state."}, "notes": ["A learned potential took the relaxation's first steps, and DFT finished it. No distortion of lower symmetry was looked for, except any that an order of spins or orbitals brings, so the crystal may be unstable against one.", "The hull is built from a list of measured and predicted phases of these elements, in the same method. Most of those were relaxed by a learned potential and then loosely by DFT, which in a few left the potential's cell as it was.", "The energies of the metals with a U, and of O₂, F₂ and Cl₂, each have a shift that is fitted to measured formation enthalpies.", "The formation energy leaves out zero-point energy, which matters with so much hydrogen.", "A label such as O1 counts that element's sites, in the structure's order.", "The formation energy is relative to Ni's fitted energy, O₂'s fitted energy and H₂ molecules.", "In our tests on oxides of divalent Mn or Ni, the gap in r²SCAN with a U was mostly too narrow, by up to 1.8 eV.", "r²SCAN+U can choose the wrong magnetic order, or give one to a crystal that really has none."], "structure": {"cell": {"a": 5.966, "b": 9.598, "c": 3.022, "beta": 119.68}, "sites": [["Ni", "4b", 0, 0.1432, 0], ["O", "2a", 0.1279, 0, 0.6185], ["O", "2a", 0.6886, 0, 0.6672], ["O", "4b", 0.3578, 0.2373, 0.3606], ["H", "2a", 0.3136, 0, 0.782], ["H", "2a", 0.6674, 0, 0.328], ["H", "4b", 0.4749, 0.1576, 0.4802]], "relaxed_in": "r²SCAN+U (U = 2.4 eV on Ni)", "before_relaxation": {"source": "a calculated one from the Open Quantum Materials Database", "space_group": "Cm", "cell": {"a": 5.948, "b": 9.435, "c": 2.993, "beta": 119.52}, "sites": [["Ni", "4b", 0, 0.145, 0], ["O", "2a", 0.1254, 0, 0.615], ["O", "2a", 0.6851, 0, 0.6603], ["O", "4b", 0.3615, 0.234, 0.3641], ["H", "2a", 0.3133, 0, 0.78], ["H", "2a", 0.6713, 0, 0.3199], ["H", "4b", 0.4794, 0.151, 0.4847]]}}, "values": {"formation_energy_eV_per_atom": -1.166, "energy_above_hull_meV_per_atom": 0, "band_gap_eV": 3.82, "gap_is_direct": false, "least_direct_gap_eV": 3.94, "density_g_per_cm3": 4.1, "volume_Å3_per_atom": 7.52, "magnetic_order": "antiferromagnetic", "kind_of_order_is_decided_in_this_method": true, "net_moment_μB_per_formula_unit": 0.0, "dimensions_of_bonding": 3, "is_polar": true, "nearest_neighbours_Å": {"O–H": 0.96, "Ni–O": 2.03}, "neighbours": {"Ni": "6 O at 2.03 to 2.16 Å [NiO₆ octahedron, angles 78 to 97°]", "O1": "1 H at 0.96 Å and 4 Ni (2 at 2.13 and 2 at 2.16 Å)", "O2": "1 H at 0.97 Å and 2 Ni at 2.12 Å (Ni–O–Ni 81°)", "O3": "1 H at 0.98 Å and 3 Ni (1 at 2.03, 1 at 2.04 and 1 at 2.06 Å)", "H1": "1 O at 0.96 Å, facing 1 O at 2.43 Å (O–H···O 146°)", "H2": "1 O at 0.97 Å, facing 1 O at 2.06 Å (O–H···O 170°)", "H3": "1 O at 0.98 Å, facing 1 O at 1.88 Å (O–H···O 176°)"}, "shortest_distances_of_other_pairs_Å": {"Ni–Ni": 2.75}, "lowest_mixture_of_other_formulas": [{"formula": "H2O", "space_group": "Cmc2_1", "share_of_atoms": 0.6, "formation_energy_eV_per_atom": -1.094, "structure_is_from": "the Materials Project"}, {"formula": "NiO", "space_group": "Fm-3m", "share_of_atoms": 0.4, "formation_energy_eV_per_atom": -1.234, "structure_is_from": "the Materials Project"}], "energy_above_that_mixture_meV_per_atom": -16}, "measured": ["Measured on Ni(HO)2 (P-3m1): band gap 3.5 eV (powder, UV-Vis diffuse reflectance edge).", "Measured on Ni(OH)2 (β, P-3m1): density 3.948 g/cm³.", "Measured on Ni(OH)2 (β, P-3m1): density 3850 kg/m³, or 3.85 g/cm³.", "Measured on Ni(OH)2 (theophrastite, P-3m1): density 3.95 g/cm³ (calculated from X-ray cell).", "Measured on Ni(OH)2 (P-3m1): formation enthalpy -129.1 kcal/mol (298 K, EMF and calorimetry).", "Measured on Ni(OH)2 (α): formation enthalpy -529.7 kJ/mol, or -1.098 eV/atom (298 K).", "Measured on Ni(OH)2 (P-3m1): formation enthalpy -529.7 kJ/mol (298 K).", "Measured on Ni(OH)2 (P-3m1): optical gap 3.7 eV (approximate, p-type, discharged electrode material, optical absorption).", "Measured on NiH2O2 (P-3m1): volume 7.80 Å³/atom (293 K, diffraction)."], "notes_on_the_results": {"notes": ["Through its 6 O, Ni shares a face with 1 Ni, edges with 2 Ni, and corners with 6 Ni (Ni–O–Ni 124 to 144°).", "Another structure of this formula, one from the Materials Project in space group P-3m1, lies 2 meV per atom above the crystal, which counts as a tie, and its volume is about 3% larger.", "The relaxed crystal is itself among the listed phases, one from OQMD.", "Occupations of the d shells' natural orbitals, out of 1 for each spin, with U = 2.4 eV on Ni: Ni, majority 1.00 × 5 and minority 1.00 × 3, 0.14 × 2.", "The band gap is indirect, from the zone-boundary point k = (0, 1, 0) to Γ. The least direct gap lies at the zone-boundary point k = (0.5, 0.5, 0). Here k is in the reciprocal axes of the conventional cell."]}, "run_times": {"relaxation_and_ground_state": ["The learned potential PET-OMat, first guess at the structure, which DFT may not use (10 atoms): 8 s on 4 vCPUs (AMD EPYC).", "r²SCAN+U single point, 11 runs: from 9 s (10 atoms, 128 k-points, light settings) to 38 s (10 atoms, 128 k-points, spin-polarised, light settings) on 4 vCPUs (Intel Xeon), summing to 3.8 min.", "r²SCAN+U single point, 3 runs (spin-polarised): from 9 s (20 atoms, 64 k-points, light settings) to 21 s (10 atoms, 504 k-points) on 16 vCPUs (Intel Xeon), summing to 50 s.", "r²SCAN+U relaxation, 2 runs (10 atoms, 128 k-points, spin-polarised): 6 s (6 steps) and 15 s (7 steps) on 16 vCPUs.", "r²SCAN+U single point with band energies, 2 runs (10 atoms, 504 k-points, spin-polarised): 26 s (bands at 52 k-points) and 39 s (bands at 388 k-points) on 16 vCPUs (Intel Xeon).", "Together these used 52 vCPU-minutes."]}}